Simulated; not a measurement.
{"formula": "MgCr2O4", "space_group": "Fd-3m", "property": "surface energy and band edges", "of": {"face": "(1 1 0)", "termination": "half a plane of O, with half a plane of Cr at 0.12 Å, half a plane of O at 0.25 Å and MgCrO2 at 1.60 Å beneath it as cut"}, "method": {"name": "r²SCAN+U (U = 1 eV on Cr) on a slab, with HSE06 for the band edges that are marked so", "program": "dft", "known_error": "Magnets with a gap are untested, and on ten faces of other crystals ionisation energies were on average 0.8 eV too low in r²SCAN and 0.4 eV off in HSE06, and up to 1.7 and 1.1 too low. No slab in those tests had a U."}, "notes": ["The slab was started in the crystal's magnetic order, and no other was tried at the face.", "The band edges are the crystal's own, and leave out the face's states in the gap.", "The moments are sizes, for each element's outermost atoms, however deep those lie. Each is within a sphere whose radius is about 0.4 of its atom's shortest bond, so a change in that bond at the face changes the value by that alone.", "The cut isn't flat, but goes round some atoms.", "The cut breaks 16.2 Cr–O (2.00 Å) and 4.1 Mg–O (1.97 Å) bonds per nm², for the two new faces together.", "With a U, the d or f electrons at a face may have several states, and no other was sought.", "The slab is bare and stoichiometric. A learned potential (PET-OMat) chose its cut and starting positions, from which r²SCAN+U relaxed it, with its middle held. A reconstruction may have been missed.", "The remaining notes are on the crystal's structure and ground state.", "In our tests on oxides, the gap in r²SCAN with a U missed measured ones by 0.5 eV on average, and was about as often too wide as too narrow.", "r²SCAN+U can choose the wrong magnetic order, or give one to a crystal that really has none."], "caution": "The crystal's structure or ground state is in some doubt; see the notes after the results.", "values": {"surface_energy_J_per_m2": 2.3, "ionisation_energy_eV": 5.86, "electron_affinity_eV": 2.61, "ionisation_energy_hse06_eV": 6.75, "electron_affinity_hse06_eV": 2.0, "gap_at_face_eV": 1.7, "filled_surface_states_above_valence_top_eV": 0.51, "empty_surface_states_below_conduction_bottom_eV": 1.05, "tensile_surface_stress_averaged_over_directions_N_per_m": -0.6, "outer_atoms_move_out_from_slab_middle_A": {"O": -0.04}, "moment_within_spheres_of_topmost_atoms_μB": {"Cr": 2.14}, "their_moment_within_spheres_in_the_crystal_μB": {"Cr": 2.44}}, "structure": {"origin_choice": 2, "cell": {"a": 8.346}, "sites": [["Mg", "8a", 0.125, 0.125, 0.125], ["Cr", "16d", 0.5, 0.5, 0.5], ["O", "32e", 0.261, 0.261, 0.261]], "relaxed_in": "r²SCAN+U (U = 1 eV on Cr)", "starting_structure": "a measured one from the Crystallography Open Database", "slab": {"atoms": 84, "thickness_A": 17.7, "surface_cell": {"a": 5.89, "b": 8.37, "gamma": 90.0}}}, "ground_state": {"method": "r²SCAN+U", "program": "dft", "energy_above_hull_meV_per_atom": 0, "magnetic_order": "antiferromagnetic"}, "notes_on_the_results": {"notes": ["The remaining notes are on the crystal's structure and ground state.", "In its magnetic order, a distortion strains the crystal by up to 0.3% and shifts atoms by up to 0.01 Å, which is averaged out in the structure that is given."]}, "run_times": {"this_property": ["The learned potential PET-OMat, first guess at the structure, which DFT may not use (28 atoms): 11 s on 4 vCPUs (AMD EPYC).", "The learned potential PET-OMat, screening and relaxations of candidate slabs, 4 runs: from 85 s (at most 96 atoms, 1 face) to 6.5 min (at most 200 atoms, 4 faces) on 16 vCPUs, summing to 12 min.", "r²SCAN+U single point, 14 runs (spin-polarised): from 21 s (28 atoms, 105 k-points) to 10 min (140 atoms, 15 k-points, cell with vacuum) on 16 vCPUs (AMD EPYC), summing to 32 min.", "r²SCAN+U single point, 3 runs (28 atoms, spin-polarised): from 21 s (48 k-points) to 31 s (40 k-points) on 4 vCPUs (AMD EPYC), summing to 80 s.", "r²SCAN+U single point, 2 runs (spin-polarised, cell with vacuum): 14 min (84 atoms, 100 k-points) and 14 min (140 atoms, 60 k-points) on 32 vCPUs (AMD EPYC).", "r²SCAN+U relaxation in a fixed cell, 6 runs (spin-polarised, cell with vacuum): from 56 s (56 atoms, 6 k-points, 6 steps) to 13 min (140 atoms, 12 k-points, 8 steps) on 16 vCPUs, summing to 27 min.", "r²SCAN+U single point with band energies, 3 runs (spin-polarised, cell with vacuum): from 5.5 min (84 atoms, 12 k-points, bands at 22 k-points) to 32 min (140 atoms, 15 k-points, bands at 22 k-points) on 16 vCPUs, summing to 44 min.", "r²SCAN+U single point with band energies (28 atoms, 32 k-points, bands at 1 k-point, spin-polarised): 18 s on 4 vCPUs (AMD EPYC).", "HSE06 single point (28 atoms, 32 k-points, spin-polarised): 46 s on 16 vCPUs (Intel Xeon).", "HSE06 single point (84 atoms, 6 k-points, spin-polarised, cell with vacuum): 81 min on 32 vCPUs (AMD EPYC).", "HSE06 single point, 2 runs (56 atoms, spin-polarised, cell with vacuum): 46 min (6 k-points) and 46 min (9 k-points) on 16 vCPUs (AMD EPYC).", "Together these used 114 vCPU-hours.", "These runs were for 5 cuts of its faces together."]}}